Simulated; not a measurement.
{"formula": "Sc2O3", "space_group": "Ia-3", "property": "point defect", "of": {"defect": "interstitial O"}, "method": {"name": "HSE06 supercell at one k-point, with the atoms relaxed from where r²SCAN left them after a search in PBEsol, and corrected for its size, with r²SCAN's changes of energy in a larger supercell of 160 atoms", "program": "VASP 6.6.1, with our DFT code for the band gap and the permittivities, and pydefect 0.10.1 for the correction", "known_error": "This sort of defect wasn't checked systematically, but donors' levels deeper than 0.1 eV were 0.3 eV from measured ones on average, and anion vacancies' 0.5 eV; those tests had no larger supercell and no relaxation in the hybrid."}, "notes": ["Each charge's spin was chosen in PBEsol, at a k-point that splits degenerate levels, so a higher one may be the true one. Only its likeliest places were calculated, so a lower one may have been missed. Only the nearest neighbours are listed, so longer bonds may be left out.", "The remaining notes are on the crystal's structure and ground state.", "The gap in r²SCAN is typically 20 to 30% too narrow, by our tests."], "caution": "Some of these results are doubtful; see the notes after them.", "values": {"host_band_gap_eV": 5.72, "stable_charges": [2, 1, 0, -2], "transition_levels": [{"charges": "+2/+1", "above_valence_band_eV": 0.46, "below_conduction_band_eV": 5.26}, {"charges": "+1/0", "above_valence_band_eV": 0.9, "below_conduction_band_eV": 4.81}, {"charges": "0/-2", "above_valence_band_eV": 2.22, "below_conduction_band_eV": 3.49}], "capture_of_a_carrier": {"charge_before": 1, "captures": "electron", "zero_phonon_line_eV": 4.81, "relaxation_energy_eV": 1.41, "mean_phonon_energy_meV": 92, "huang_rhys_factor": 15.3, "classical_barrier_to_nonradiative_capture_eV": 2.06, "emission_peak_if_radiative_eV": 3.41, "emission_width_at_300_K_eV": 0.87}}, "structure": {"cell": {"a": 9.836}, "sites": [["Sc", "8a", 0, 0, 0], ["Sc", "24d", 0.2859, 0, 0.25], ["O", "48e", 0.0955, 0.1415, 0.6312]], "relaxed_in": "r²SCAN", "starting_structure": "a measured one from the Crystallography Open Database"}, "ground_state": {"method": "r²SCAN", "program": "our DFT code", "energy_above_hull_meV_per_atom": 0, "magnetic_order": "none"}, "notes_on_the_results": {"notes": ["Charges from +2 to −2 were calculated, in a supercell of 80 atoms whose images lie 9.8 Å apart. There, at one mean-value k-point, away from Γ, VASP relaxed 21 defect structures with PBEsol, and then, with r²SCAN, the best at each charge that the defect held. A relaxation stops, often at its first step in the second functional, once it is predicted to gain under 4 meV more in the first or 8 meV in the second, and that gain is counted. One that runs out of steps may have up to 50 meV left. The size correction (after Kumagai and Oba) uses a static permittivity of 15.6.", "VASP then relaxed the perfect cell and five of the defect's structures in HSE06, on the same lattice. The perfect cell's atoms moved by up to 0.01 Å, which gained 0.01 eV, and the defect's structures were given the same moves beforehand. The valence-band top is the perfect cell's highest level, moved by r²SCAN's step from its k-point to the true top. The gap of 5.72 eV is HSE06's by our DFT code on r²SCAN's structure, plus the 0.02 eV by which relaxing widened it at the cell's k-point.", "With r²SCAN, VASP also relaxed the states that are stable or nearly so in a larger supercell, of 160 atoms whose images lie 13.9 Å apart, and corrected them likewise. That changed their energies by +0.04 eV at +2, +0.01 eV at +1, −0.02 eV at 0, −0.10 eV at −1 and −0.18 eV at −2. HSE06 wasn't run in that cell, and its energies at those charges are given the same changes.", "As the Fermi level rises through the gap, the defect's charge goes from +2 to +1, then 0, then −2. (+2/+1) lies 0.46 eV above the valence-band top and 5.26 eV below the conduction-band bottom. (+1/0) lies 0.90 eV above the valence-band top and 4.81 eV below the conduction-band bottom. (0/−2) lies 2.22 eV above the valence-band top and 3.49 eV below the conduction-band bottom. It takes more than one electron at once (negative U), and there the charge −1 lies 0.59 eV higher.", "Counting from the valence-band top, the study from r²SCAN's energies, in HSE06's gap of 5.70 eV on r²SCAN's structure, has (+2/+1) at 0.21 eV; (+1/0) at 0.90 eV; (0/−2) at 2.06 eV.", "At a charge of −2, it has 4 Sc at 2.04 to 2.09 Å and 3 O at 2.44 Å. At a charge of 0, it has 1 O at 1.45 Å, and one O atom has moved 0.8 Å away from it. At a charge of +1, with one unpaired electron and 83% of the atoms' spin on two O, it has 1 O at 1.33 Å. At a charge of +2, it has 2 O at 1.41 to 1.44 Å.", "The defect's own relaxation in HSE06 gained 0.10 eV at +2, 0.06 eV at +1, 0.03 eV at 0, 0.02 eV at −1 and 0.01 eV at −2.", "At a charge of +1 the defect can capture an electron from the conduction-band bottom, which frees 4.81 eV. The atoms then move, by 2.5 amu^½ Å in mass-weighted distance, and give 1.41 eV to phonons, so the emission peaks at 3.41 eV. Of that relaxation, 0.35 eV is the correction for the cell's size, mostly for the ions' polarisation beyond it. The motion and its forces are only those within the cell. By the forces that set off that motion, the phonons' mean energy is 92 meV, and so the Huang–Rhys factor is 15. That makes the band 0.85 eV wide at half its height in the cold, and 0.87 eV at 300 K. The two states' parabolas cross 2.1 eV up, which is the classical barrier to capture without light. Any error in HSE06's gap passes into these energies. Stiff modes rule the phonons' mean energy, so the Huang–Rhys factor is a lower bound. In our one test, HSE06 put the emission of C in GaN 0.6 eV too low.", "In the study in r²SCAN, the last hole at a charge of +2 is bound hardly more deeply, if at all, than one that traps itself in the perfect crystal, which gains 0.44 eV with its self-interaction avoided. So it may belong or pass to the host, and that charge may not be stable. HSE06 often makes so wide a gap too narrow, by a few tenths of an eV or, in the widest, by over 2 eV, so levels may lie further from one edge or both than is given, and one just inside the true gap may be missed.", "The remaining notes are on the crystal's structure and ground state.", "Only estimates put some other structures of this formula higher, so one may still be lower. They rest partly on a stored DFT result in ABINIT's r²SCAN, shifted by a fit to the scale of our DFT code's r²SCAN, and partly on a structure that a learned potential relaxed, and DFT didn't."]}, "run_times": {"this_property": ["Our DFT code, r²SCAN single point (40 atoms, 3×3×3 k-mesh): 9 s on 4 vCPUs (AMD EPYC).", "Our DFT code, HSE06 single point with band energies (40 atoms, 3×3×3 k-mesh, bands at 3 k-points): 2.1 min on 16 vCPUs (AMD EPYC).", "Our DFT code, r²SCAN single point with band energies (40 atoms, 4×4×4 k-mesh, bands at 4 k-points): 6 s on 16 vCPUs (AMD EPYC).", "Our DFT code, r²SCAN DFPT Γ-point phonons, permittivity and Born charges with their ground state (40 atoms, 3×3×3 k-mesh, further k-points of its own for the field's response): 77 s on 16 vCPUs (AMD EPYC).", "pydefect, finite-size charge corrections, 27 runs: 2 to 4 s each on 4 vCPUs, summing to 64 s.", "Its runs, timed or not, include those on the perfect crystal, and the semilocal search for the defect's structures."]}}